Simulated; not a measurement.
{"formula": "AgPdTe3", "space_group": "P-1", "property": "electric field gradients and quadrupole couplings", "method": {"name": "r²SCAN+rVV10", "program": "our DFT code", "known_error": "In our tests on 74 crystals, 83 quadrupole couplings of various elements lay typically 10% from the measured ones, and within 25% four times in five, though small ones can be far off."}, "notes": ["The gradients are for atoms at rest. Vzz is the tensor's principal value of largest size. A coupling is the size of eQVzz/h, for the isotope's tabulated quadrupole moment Q (Stone, IAEA, INDC(NDS)-0833, 2021). A site's number counts its element's sites in the structure's order.", "Spin–orbit coupling is left out, which can move the gradients at and beside Te. In our tests it moved some heavy elements' by next to nothing, and Bi's in Bi₂Se₃ by over half.", "The gradient at Pd is what is left of large parts that cancel. In our repeats of gradients over 0.3 × 10²¹ V/m² that passed our other checks, our DFT code's and VASP's sizes differed by over a quarter at 3 of 36 sites of Pd and 12 of 55 of Pt."], "caution": "Some of these results are doubtful; see the notes after them.", "values": {"sites": {"Ag": {"Vzz_1e21_V_per_m2": 7.25, "asymmetry": 0.66}, "Pd": {"Vzz_1e21_V_per_m2": 1.72, "asymmetry": 0.61, "Vzz_axis": "at 51° to its shortest bond (to Te)", "isotope": "105Pd", "quadrupole_coupling_size_MHz": 27.5, "highest_NQR_line_MHz": 7.76}, "Te1": {"Vzz_1e21_V_per_m2": 47.1, "asymmetry": 0.73}, "Te2": {"Vzz_1e21_V_per_m2": -34.3, "asymmetry": 0.84}, "Te3": {"Vzz_1e21_V_per_m2": 24.6, "asymmetry": 0.36}}}, "structure": {"cell": {"a": 6.716, "b": 6.687, "c": 7.198, "alpha": 110.7, "beta": 98.81, "gamma": 113.88}, "sites": [["Ag", "2i", 0.1055, 0.3446, 0.4591], ["Pd", "2i", 0.3377, 0.8258, 0.1627], ["Te", "2i", 0.1243, 0.3481, 0.0803], ["Te", "2i", 0.2686, 0.0232, 0.5269], ["Te", "2i", 0.471, 0.7347, 0.8279]], "relaxed_in": "r²SCAN+rVV10", "starting_structure": "a calculated one from the Alexandria database"}, "ground_state": {"method": "r²SCAN+rVV10", "program": "our DFT code", "energy_above_hull_meV_per_atom": 57, "magnetic_order": "none"}, "notes_on_the_results": {"notes": ["By Löwdin's projections, Pd's d orbitals hold 9.19 electrons, and dxy + dx²−y² − (dxz + dyz)/2 − dz² is −0.03, with z along the axis of Vzz. These counts move charge from anions to cations, so they compare only between sites with like neighbours, and to about 0.03 electron. A positive imbalance makes Vzz more positive, but uneven p orbitals, which aren't counted, often outweigh it.", "At Ag, Te1, Te2 and Te3, a coarser mesh of k-points may change the gradient by up to a quarter, or by 0.04 × 10²¹ V/m² where it is small.", "Where the asymmetry is near 1, Vzz's sign and axis say little."]}, "run_times": {"this_property": ["Our DFT code, r²SCAN+rVV10 single point with electric field gradients, 2 runs (10 atoms): 38 s (800 k-points) and 67 s (1,584 k-points) on 16 vCPUs (AMD EPYC).", "Our DFT code, r²SCAN+rVV10 single point (10 atoms, 392 k-points): 34 s on 16 vCPUs (AMD EPYC).", "Together these used 37 vCPU-minutes."]}}